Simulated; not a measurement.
{"formula": "Sr5Ag3", "space_group": "I4/mcm", "property": "relaxed structure and formation energy", "method": {"name": "r²SCAN", "program": "dft", "known_error": "On alloys and other crystals with few anions or none in our tests, it missed measured formation enthalpies by 0.05 eV per atom and volumes by 1.5% on average. Its competing phases and elements may have used any of our builds. Put on one zero, their energies agreed within 0.13 meV per atom in nine of ten, but about one magnetic run in fifty ended in another state."}, "notes": ["A learned potential took the relaxation's first steps, and DFT finished it. No distortion of lower symmetry was looked for, except any that an order of spins or orbitals brings, so the crystal may be unstable against one.", "The hull is built from a list of measured and predicted phases of these elements, in the same method. Most of those were relaxed by a learned potential and then loosely by DFT, which in a few left the potential's cell as it was.", "In our tests the cohesive energies of 22 transition metals missed by 0.4 eV per atom on average, and a compound carries its elements' errors in proportion.", "The states at the Fermi level are averaged over about 0.1 eV.", "A label such as Sr1 counts that element's sites, in the structure's order.", "The formation energy is relative to fcc Sr (ferromagnetic in r²SCAN, unlike the real metal; the moments lower that metal by about 8 meV per Sr atom) and fcc Ag.", "Our list of phases has no other structure of this formula, so none was compared."], "structure": {"cell": {"a": 8.423, "c": 16.18}, "sites": [["Sr", "4c", 0, 0, 0], ["Sr", "16l", 0.1712, 0.6712, 0.1435], ["Ag", "4a", 0, 0, 0.25], ["Ag", "8h", 0.3808, 0.8808, 0]], "relaxed_in": "r²SCAN", "before_relaxation": {"source": "a guess, made by putting other elements into another crystal's structure, and relaxing or resizing it with learned potentials", "space_group": "I4/mcm", "cell": {"a": 8.4, "c": 15.943}, "sites": [["Sr", "4c", 0, 0, 0], ["Sr", "16l", 0.1707, 0.6707, 0.1443], ["Ag", "4a", 0, 0, 0.25], ["Ag", "8h", 0.3806, 0.8806, 0]]}}, "values": {"formation_energy_eV_per_atom": -0.217, "energy_above_hull_meV_per_atom": 4, "cohesive_energy_eV_per_atom": 2.41, "band_gap_eV": 0.0, "states_at_fermi_level_per_eV_per_atom": 0.59, "unenhanced_sommerfeld_coefficient_mJ_per_K2_per_mol_of_atoms": 1.39, "density_g_per_cm3": 4.41, "volume_Å3_per_atom": 35.87, "magnetic_order": "none", "dimensions_of_bonding": 3, "is_polar": false, "nearest_neighbours_Å": {"Ag–Ag": 2.84, "Sr–Ag": 3.36}, "neighbours": {"Sr1": "6 Ag (4 at 3.36 and 2 at 4.05 Å) and 8 Sr at 3.89 Å", "Sr2": "5 Ag (2 at 3.40, 1 at 3.41 and 2 at 3.57 Å) and 4 Sr (2 at 3.89, 1 at 3.92 and 1 at 4.08 Å)", "Ag1": "10 Sr (8 at 3.57 and 2 at 4.05 Å)", "Ag2": "1 Ag at 2.84 Å and 8 Sr (2 at 3.36, 4 at 3.40 and 2 at 3.41 Å)"}, "lowest_mixture_of_other_formulas": [{"formula": "Sr3Ag2", "space_group": "R-3", "share_of_atoms": 0.781, "formation_energy_eV_per_atom": -0.236, "structure_is_from": "the Materials Project"}, {"formula": "Sr5Ag2", "space_group": "C2/c", "share_of_atoms": 0.219, "formation_energy_eV_per_atom": -0.168, "structure_is_from": "Alexandria"}], "energy_above_that_mixture_meV_per_atom": 4}, "notes_on_the_results": {"notes": ["The relaxed crystal is itself among the listed phases, one built by analogy with a form of Ca₅Ag₃.", "No lower state came from starting with parallel or opposed spins."]}, "run_times": {"relaxation_and_ground_state": ["The learned potential PET-MAD, first guess at the structure, which DFT may not use (16 atoms): 10 s on 4 vCPUs (AMD EPYC).", "r²SCAN single point, 3 runs (16 atoms): from 16 s (72 k-points, light settings) to 32 s (16 k-points, spin-polarised) on 4 vCPUs (AMD EPYC), summing to 65 s.", "r²SCAN single point, 9 runs (spin-polarised, light settings): from 13 s (16 atoms, 75 k-points) to 53 s (32 atoms, 36 k-points) on 16 vCPUs (AMD EPYC), summing to 4.1 min.", "r²SCAN relaxation, 2 runs (16 atoms): 12 s (147 k-points, 3 steps) and 14 s (75 k-points, 5 steps) on 16 vCPUs (AMD EPYC).", "r²SCAN single point with band energies (16 atoms, 75 k-points, bands at 61 k-points): 19 s on 16 vCPUs (AMD EPYC).", "Together these used 83 vCPU-minutes."]}}